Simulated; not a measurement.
{"formula": "HfPdSn", "space_group": "P6_3mc", "property": "Mössbauer parameters", "of": {"nucleus": "119Sn"}, "method": {"name": "r²SCAN", "program": "dft", "known_error": "In our tests its isomer shifts missed 27 measured ones by 0.12 mm/s on average, and its splittings were typically a quarter off, and too large for tin(II)."}, "notes": ["The parameters are for atoms at rest. Velocities are for the γ ray of 23.87 keV. The splitting has the sign of eQVzz, for the excited level's tabulated quadrupole moment Q of −132 mb (Stone, IAEA, INDC(NDS)-0833, 2021).", "The isomer shift is against CaSnO₃ or SnO₂, from the density at the nucleus by a straight line that is fitted to the measured shifts of 27 sites. How well it ranks similar crystals hasn't been tested.", "Spin–orbit coupling is left out, which can move the gradients at and beside Hf and Sn. In our tests it moved some heavy elements' by next to nothing, and Bi's in Bi₂Se₃ by over half."], "values": {"sites": {"Sn": {"isomer_shift_mm_per_s": 1.47, "quadrupole_splitting_mm_per_s": -0.54, "Vzz_1e21_V_per_m2": 6.46, "asymmetry": 0, "Vzz_axis": "along c (towards a neighbouring Pd)"}}}, "structure": {"cell": {"a": 4.478, "c": 6.899}, "sites": [["Hf", "2a", 0, 0, 0], ["Pd", "2b", "1/3", "2/3", 0.15], ["Sn", "2b", "1/3", "2/3", 0.76]], "relaxed_in": "r²SCAN", "starting_structure": "a calculated one from the Open Quantum Materials Database"}, "ground_state": {"method": "r²SCAN", "program": "dft", "energy_above_hull_meV_per_atom": 100, "magnetic_order": "none"}, "notes_on_the_results": {"notes": ["By Löwdin's projections, Sn's valence shell holds 1.30 s and 3.19 p electrons, of which the p orbital along the axis of Vzz holds 0.99 electrons, and the two across it 1.10 each on average. These counts move charge from anions to cations, so they compare only between sites with like neighbours, and to about 0.03 electron. In our tests an imbalance of under 0.2 electron followed the gradient poorly. In a few test crystals an s electron was worth about +3.6 mm/s of shift, and a p electron −0.4.", "The remaining notes are on the crystal's structure and ground state.", "The crystal lies 100 meV per atom above another structure of this formula, a measured one (COD 1527754) in space group F-43m."]}, "run_times": {"this_property": ["r²SCAN single point with electric field gradients, 2 runs (6 atoms): 28 s (1,764 k-points) and 59 s (3,888 k-points) on 4 vCPUs (Intel Xeon).", "r²SCAN single point (6 atoms, 847 k-points): 25 s on 4 vCPUs (Intel Xeon).", "Together these used 7.5 vCPU-minutes."]}}